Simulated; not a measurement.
{"formula": "YScMgRu", "space_group": "P4mm", "property": "electric field gradients and quadrupole couplings", "method": {"name": "r²SCAN", "program": "dft", "known_error": "In our tests on 74 crystals, 83 quadrupole couplings of various elements lay typically 10% from the measured ones, and within 25% four times in five, though small ones can be far off."}, "notes": ["The gradients are for atoms at rest. Vzz is the tensor's principal value of largest size. A coupling is the size of eQVzz/h, for the isotope's tabulated quadrupole moment Q (Stone, IAEA, INDC(NDS)-0833, 2021)."], "caution": "Some of these results are doubtful; see the notes after them.", "values": {"sites": {"Y": {"Vzz_1e21_V_per_m2": -0.82, "asymmetry": 0.0}, "Sc": {"Vzz_1e21_V_per_m2": 1.93, "asymmetry": 0.0, "Vzz_axis": "along c", "isotope": "45Sc", "quadrupole_coupling_size_MHz": 10.3, "highest_NQR_line_MHz": 2.2}, "Mg": {"Vzz_1e21_V_per_m2": -0.29, "asymmetry": 0.0, "isotope": "25Mg", "quadrupole_coupling_size_MHz": 1.38, "highest_NQR_line_MHz": 0.413}, "Ru": {"Vzz_1e21_V_per_m2": 4.07, "asymmetry": 0.0, "isotope": "101Ru", "quadrupole_coupling_size_MHz": 45.3, "highest_NQR_line_MHz": 13.6}}}, "structure": {"cell": {"a": 3.345, "c": 7.916}, "sites": [["Y", "1a", 0, 0, 0], ["Sc", "1a", 0, 0, 0.398], ["Mg", "1b", 0.5, 0.5, 0.6789], ["Ru", "1b", 0.5, 0.5, 0.2206]], "relaxed_in": "r²SCAN", "starting_structure": "a calculated one from the Open Quantum Materials Database"}, "ground_state": {"method": "r²SCAN", "program": "dft", "energy_above_hull_meV_per_atom": 16, "magnetic_order": "none"}, "notes_on_the_results": {"notes": ["At Y, Mg and Ru, a coarser mesh of k-points may change the gradient by up to a quarter, or by 0.04 × 10²¹ V/m² where it is small."]}, "run_times": {"this_property": ["r²SCAN single point with electric field gradients (4 atoms, 11,520 k-points): 22 s on 16 vCPUs (AMD EPYC).", "r²SCAN single point with electric field gradients (4 atoms, 4,536 k-points): 31 s on 4 vCPUs (AMD EPYC).", "Together these used 7.9 vCPU-minutes."]}}